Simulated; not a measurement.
{"film": "amorphous InGaZnO₄ of low density (5.53 g/cm³)", "defect": "one added H", "series": "Added H atoms in amorphous InGaZnO₄ of low density (5.53 g/cm³), from site to site", "method": "Plane-wave PAW DFT in our DFT code, at the one k-point (¼, ¼, ¼) and at the film's own fixed lattice. r²SCAN found the structures, with the middle of a smooth cutoff at 330 eV in the searches and then at 540 eV. HSE06, DD-PBE0 and HISS are single points at those structures, at 510 eV. DD-PBE0 has 1/ε∞ = 0.292 of exact exchange, by the film's calculated ε∞, and HISS is a double range-separated hybrid. An even number of electrons was relaxed without spin, and then tested for a lower magnetic state in r²SCAN, but in the hybrids only at saddles with a narrow gap. \"HSE06, relaxed\" is no single point, but has each structure converged again in HSE06. At each charge DFT relaxed starting structures about the site, and for a full shell that stayed there a learned potential proposed more. The lowest form at the site was taken, which needn't be the lowest in the cell. Where hops were searched, it then settled, step by step, into any lower minimum that it reaches with its electrons kept, either over less than 0.2 eV or, if that minimum is no hop away, by a way no higher than its lowest hop. Values are for the settled form unless they say otherwise. H was searched throughout one sphere, of radius 3.5 Å about an O, so its forms lie at different places. At +1 it's a hydroxyl. At −1 it was searched as H⁻ on metal, and separately as a hydroxyl beside two electrons that metals trap within 4.2 Å of the H, and a level takes the lower of those in each method unless it says otherwise. That second search mostly began by drawing two metals together as the O between them made way. It had no learned potential, hops or settling, so how fast its form arises is unknown, and charge 0 wasn't started from it. A formation energy has the Fermi level at the conduction edge, counts O from ½O₂ and H from ½H₂ at rest, and has Kumagai and Oba's correction for a charge's images. A level (q/q′) is the Fermi level at which those charges tie. Levels are counted from the same method's conduction edge in the perfect cell, with its atoms at rest, so a negative one is in the gap and a positive one in the band. That edge is at Γ, from a 2×2×2 mesh. Electrons that spread over more than a quarter of the atoms are the band's, and give no value. Atoms' shares and charges, lengths and harmonic wavenumbers are r²SCAN's. A free energy adds the ideal gas and three modes for each atom that comes or goes, and no other change in the film's vibrations or edges. To see whether the glass itself had relaxed, each full shell's form was undone, with any missing O put back in the best of up to 25 holes. A form one hop away wasn't, and may include such a gain. It's the end of one of the lowest few hops, and others may end lower. In, Ga and Zn count as bonded to O within 2.65, 2.35 and 2.5 Å, and to H within 2.45, 2.2 and 2.25. A bond to O is broken or made if it passes that by 0.15 Å on both sides. Coordinates are in Å from the O, the vacant site, the H or the middle of two H.", "film's_making": "The film is modelled by 8 cubic, periodic and stoichiometric cells of 168 atoms, with no surface and no hydrogen of their own. A learned potential cooled each from a melt, at 10 K/ps from 1,900 to 700 K, in a swollen box that it then released, which left it less dense, with wider voids. r²SCAN relaxed the cells to zero pressure, though a cube keeps a shear stress of about 1 GPa, and aged them: it put a vacancy (neutral, and +2) or a proton at each O, or a hydride beside each metal atom, relaxed, undid that and relaxed again, and kept any form that was over 0.04 eV lower with no O–O or metal–metal bond. A wider search can still find lower ones. A sputtered or ALD film isn't made so, and its structure may differ.", "known_errors": "At 34 sites r²SCAN's search was repeated with twice the effort and another seed. Of their 60 forms, 49 kept their energy within 0.05 eV. Seven came out lower, by up to 0.4 eV (about 30% of r²SCAN's gap), and four higher, by up to 0.75. Forms in five compositions were relaxed again in cells eight times as large, in r²SCAN at the lower cutoff and with no new search. Some bare vacancies then gave their electrons to the band, and fell by 0.4 to 1.5 eV (30% of r²SCAN's gap or more), so the small cell can hold forms that a film wouldn't. They were all three neutral ones whose filled level lay within 0.3 eV of the conduction edge, three of 13 from there to 0.7, and seven of nine at +1 within 0.6, but none of 13 deeper forms. With electrons kept at the defect, 39 levels moved by 0.05 eV (root mean square; 4% of that gap), and 81 formation energies by 0.06, but 20 others, in which more than five atoms move over 0.5 Å, by 0.18 (15%). At the same structures, 16 r²SCAN levels differed in VASP by 0.04 eV, and 40 formation energies by 0.07 (root mean squares; 3 and 5% of the gap). From each method's conduction edge, 29 levels lay on average 0.57 eV higher in r²SCAN than in the RPA with G₀W₀'s edge, and 0.40 higher in HSE06 (19 and 14% of G₀W₀'s gap). DD-PBE0's and HISS's differed from the RPA's by 2 and 5% of it (root mean squares), though their gaps are 17% wider. Those tests were made before the hydroxyl was searched at −1. With about twice the starts its energy stayed within 0.05 eV at 17 of 24 sites, fell at six, by up to 0.3 eV (about 25% of r²SCAN's gap), and rose at one, by 0.4. A site then also starts from the whole cell's other minima, which lowered about one in eight, by a median of 0.3 eV and up to 1.2. Others may be missed by as much. In cells eight times as large, 20 forms with two electrons trapped beside one H were relaxed again too. Five of the nine whose filled level lay over r²SCAN's conduction edge or within 0.3 eV of it gave them to the band, but none of 11 deeper ones. With their electrons kept, their levels moved by 0.05 eV (root mean square; 3% of r²SCAN's gap). With the hydroxyl, 13 r²SCAN levels differed in VASP by 0.02 eV (2% of the gap), and 11 lay on average 0.57 eV over the RPA's, HSE06's 0.36 over, DD-PBE0's 0.04 under and HISS's 0.06 over (19, 12, 1 and 2% of G₀W₀'s gap). The correction for images puts its whole charge at the H, which by a model of two point charges lowers its level by about 0.02 eV.", "lab_check": "We found no measured thermodynamic level or formation energy of this defect in an amorphous film, so those and their trends with composition are unchecked. r²SCAN and HSE06 make H a shallow donor in crystalline ZnO, In₂O₃ and β-Ga₂O₃, as H or muonium is observed to be, while DD-PBE0 and HISS put its (+1/−1) level 0.3 eV under β-Ga₂O₃'s conduction edge. In dense amorphous InGaZnO₄ each method makes the lowest H⁺ stabler than the lowest H⁻ up to the conduction edge, in all eight cells, and in HSE06 no neutral atom was stable at any of 58 sites, as measured carriers and muons imply. A hydroxyl beside two trapped electrons, which was searched after that check, is stabler than the cell's lowest H⁺ at the edge in one of them in DD-PBE0 and HISS, and in none in r²SCAN or HSE06. With no bar set, H⁻'s filled level there (at the 50 or so sites where it stood out from the valence band) was on average 27% shallower in HSE06 than a measured state that grows with H but may be OH's, and 3 to 6% deeper in HISS and DD-PBE0. Five of hydrogen's harmonic wavenumbers in crystalline ZnO and In₂O₃ were 5.3% from measured ones in r²SCAN (root mean square, with the stretches' anharmonicity taken out), which just misses our bar of 5%. HSE06's gap of amorphous InGaZnO₄ is 21% under measured ones, and DD-PBE0's and HISS's are 8 to 9% over.", "cell": {"atoms": "In24 Ga24 Zn24 O96", "side_Å": 12.94, "film's_density_g/cm³": 5.53}, "site": "cell 2, site 81, an O that was chosen at random, apart from its cell's others", "cell's_gap_eV": {"r²SCAN": 1.25, "HSE06": 2.41, "DD-PBE0": 3.51, "HISS": 3.3, "HSE06, relaxed": 2.49}, "calculated_static_permittivity_in_the_correction": 11.0, "charges": [{"charge": "+1", "starting_structures": "61, of which 18 went to another place or bonding", "hydrogen_is": "a hydroxyl", "hydrogen": [{"nearest_O_Å": 0.99, "next_O_Å": 1.65, "between_those_O_Å": 2.63, "nearest_O's_metals": "In at 2.10 Å (5 O), In at 2.10 Å (6 O)", "Bader_charge_e": 0.62}], "from_the_chosen_site_Å": 0.84, "film's_change": {"furthest_move": "Ga by 1.04 Å", "move_over_0.5_Å": "1 Ga and 2 Zn", "bonds_broken": "1 Ga–O and 3 Zn–O", "bonds_made": "1 Ga–O and 2 Zn–O"}, "atoms_within_3.5_Å_xyz": "H 0.00 0.00 0.00; O -0.59 -0.12 -0.78; O 1.04 0.10 1.27; Ga 0.63 1.94 1.39; In 2.42 -1.09 0.11; In -2.24 -1.37 -0.45; In -0.86 1.14 -2.45; O 1.29 -2.30 -1.18; O -1.19 2.12 1.83; Zn -2.07 0.32 2.25; O -3.19 -0.02 0.83; O 0.97 3.17 0.09; Ga 0.28 -1.91 -2.70; Zn 0.83 -0.72 3.25; O -1.40 -2.39 -2.12; O -1.58 -3.02 0.76", "H's_wavenumbers_cm⁻¹": [3142, 1039, 871], "formation_energy_eV": {"r²SCAN": -0.66, "HSE06": -0.48, "DD-PBE0": -0.04, "HISS": -0.21, "HSE06, relaxed": -0.44}, "of_which_the_images'_correction_in_r²SCAN_eV": 0.11, "to_add_for_a_free_energy_eV": {"for its H, against 0.05 bar of H₂": {"100 °C": 0.43}}}, {"charge": "0", "searched_without": "any start from the hydroxyl beside trapped electrons, which with one electron may be a form too, and the lowest", "starting_structures": "2, of which 1 gave electrons to the conduction band", "hydrogen_is": "H on metal", "hydrogen": [{"nearest_O_Å": 2.144, "its_metals": "Zn at 1.79 Å (4 O), In at 2.43 Å (5 O)", "Bader_charge_e": -0.12}], "from_the_chosen_site_Å": 2.97, "film's_change": {"furthest_move": "O by 0.28 Å"}, "formation_energy_eV": {"r²SCAN": 2.15, "HSE06": 2.4, "DD-PBE0": 2.42, "HISS": 2.48, "HSE06, relaxed": 2.37}}, {"charge": "−1", "searched_as": "H⁻ on metal", "starting_structures": "45, of which 11 went to another place or bonding and 5 gave electrons to the conduction band", "hydrogen_is": "H on metal", "hydrogen": [{"nearest_O_Å": 2.435, "its_metals": "Zn at 1.76 Å (3 O), In at 1.94 Å (5 O)", "Bader_charge_e": -0.48}], "from_the_chosen_site_Å": 2.46, "film's_change": {"furthest_move": "O by 0.35 Å"}, "atoms_within_3.5_Å_xyz": "H 0.00 0.00 0.00; Zn -1.02 1.22 0.76; In -0.98 -0.27 -1.66; O -0.62 -2.23 -0.75; Zn 1.78 0.30 1.72; O 0.09 0.96 2.32; O 2.34 1.11 -0.16; O -2.31 1.01 -0.67; O 0.53 1.15 -2.28; Ga 1.19 2.33 -0.98; O -0.23 3.01 0.08; In 0.40 -2.86 1.17; O 1.88 -1.61 1.91; Zn 0.96 -2.70 -1.95", "H's_wavenumbers_cm⁻¹": [1301, 1117, 718], "highest_filled_Kohn–Sham_level_with_over_8%_on_H,_where_near_or_over_the_valence_edge_eV": {"r²SCAN": -0.83, "HSE06": -1.72, "DD-PBE0": -2.77, "HISS": -2.47, "HSE06, relaxed": -1.79}, "formation_energy_eV": {"r²SCAN": 1.45, "HSE06": 1.29, "DD-PBE0": 0.81, "HISS": 0.91, "HSE06, relaxed": 1.25}, "of_which_the_images'_correction_in_r²SCAN_eV": 0.14, "a_lower_form_one_hop_away": {"hop": "H moves among the metals", "barrier_in_r²SCAN_eV": 0.54, "formation_energy_eV": {"r²SCAN": 0.83, "HSE06": 0.74, "DD-PBE0": 0.28, "HISS": 0.4, "HSE06, relaxed": 0.71}}, "to_add_for_a_free_energy_eV": {"for its H, against 0.05 bar of H₂": {"100 °C": 0.31, "250 °C": 0.43}}}, {"charge": "−1", "searched_as": "a hydroxyl beside two trapped electrons", "starting_structures": "99, of which 36 gave electrons to the conduction band, 16 went to another place or bonding and 1 trapped their charge elsewhere in the film", "hydrogen_is": "a hydroxyl", "hydrogen": [{"nearest_O_Å": 0.973, "next_O_Å": 1.96, "between_those_O_Å": 2.85, "nearest_O's_metals": "Zn at 2.05 Å (3 O), In at 2.14 Å (5 O)", "Bader_charge_e": 0.6}], "trapped_electrons": {"of_the_highest_filled_level": "Zn with 3 O has 26% (and gains 0.59 e), Zn with 3 O has 23% (and gains 0.43 e)", "closest_of_those_metals": "Zn–Zn at 2.43 Å, against 3.06 in the perfect film"}, "from_the_chosen_site_Å": 2.98, "film's_change": {"furthest_move": "O by 1.63 Å", "move_over_0.5_Å": "1 O", "bonds_broken": "1 Zn–O"}, "atoms_within_3.5_Å_xyz": "H 0.00 0.00 0.00; O 0.40 -0.24 0.85; O -1.19 1.11 -1.09; Zn 2.45 -0.39 0.81; In 0.18 -2.17 1.75; Ga -0.87 2.72 -0.05; O -1.57 1.95 1.51; Ga -1.89 0.29 2.22; O -2.65 -0.92 0.95; In -2.95 0.03 -0.90; O -1.90 -1.54 -2.15; O 0.90 3.18 -0.42; In -0.94 0.86 -3.08; O 1.20 1.19 -2.90; O -0.98 -1.06 3.12", "H's_wavenumbers_cm⁻¹": [3570, 898, 692], "trapped_electrons'_Kohn–Sham_level_eV": {"r²SCAN": -0.06, "HSE06": -0.52, "DD-PBE0": -1.43, "HISS": -0.91, "HSE06, relaxed": -0.62}, "formation_energy_eV": {"r²SCAN": 0.75, "HSE06": 0.65, "DD-PBE0": 0.25, "HISS": 0.52, "HSE06, relaxed": 0.6}, "of_which_the_images'_correction_in_r²SCAN_eV": 0.11, "to_add_for_a_free_energy_eV": {"for its H, against 0.05 bar of H₂": {"100 °C": 0.44}}, "relaxed_at_+1,_in_r²SCAN_at_the_lower_cutoff": {"over_the_form_given_at_+1_eV": 0.25, "film's_furthest_atom_from_its_first_place_Å": 0.23}}], "level_(+1/−1)_from_the_conduction_edge_eV": {"r²SCAN": 0.7, "HSE06": 0.56, "DD-PBE0": 0.15, "HISS": 0.37, "HSE06, relaxed": 0.52}, "that_level_with_each_form_at_−1_eV": {"searched as H⁻ on metal": {"r²SCAN": 1.05, "HSE06": 0.88, "DD-PBE0": 0.42, "HISS": 0.56, "HSE06, relaxed": 0.85}, "searched as a hydroxyl beside two trapped electrons": {"r²SCAN": 0.7, "HSE06": 0.56, "DD-PBE0": 0.15, "HISS": 0.37, "HSE06, relaxed": 0.52}}, "that_level_with_the_lower_forms_one_hop_away_eV": {"r²SCAN": 0.7, "HSE06": 0.56, "DD-PBE0": 0.15, "HISS": 0.31, "HSE06, relaxed": 0.52}, "stable_charge_at_the_conduction_edge,_before_any_hop": {"r²SCAN": "+1", "HSE06": "+1", "DD-PBE0": "+1", "HISS": "+1", "HSE06, relaxed": "+1"}, "those_methods_agree_on_it": true, "notes": ["In the second form at −1, in r²SCAN, the highest filled level lies over the conduction edge or within 0.3 eV of it, so in a larger cell the band may take its electrons."], "note_on_the_runs": "A run of rough relaxations has up to four, with the time of all and the steps of the longest.", "run_times": ["rough r²SCAN relaxations of a search, in our DFT code, 33 runs (168 to 169 atoms): 52 to 599 s each on 8 vCPUs (AMD EPYC, Intel Xeon).", "relaxations with a learned potential, and not DFT, 2 runs (169 atoms): 5 to 6 s each on one shared H100.", "r²SCAN relaxation and single point, in our DFT code, 6 runs (168 to 169 atoms): 210 to 368 s each on 8 vCPUs (AMD EPYC).", "single points in HSE06, DD-PBE0, HISS, with the search for lower states, in our DFT code, 2 runs (169 atoms): 45 to 58 s each on one H100.", "HSE06 relaxation and single point, in our DFT code, 4 runs (168 to 169 atoms): 19 to 50 s each on one H200.", "r²SCAN force constants by finite differences, in our DFT code, 3 runs (169 atoms): 245 to 524 s each on 8 vCPUs (AMD EPYC).", "single points in HSE06, DD-PBE0, HISS, with the search for lower states, in our DFT code, 3 runs (168 to 169 atoms): 42 to 99 s each on one H200.", "the molecule H₂ in each method, in our DFT code (2 atoms): 53 s on one H200.", "rough r²SCAN relaxations of a search, in our DFT code, 27 runs (168 to 169 atoms): 130 to 2,465 s each on 4 vCPUs (AMD EPYC, Intel Xeon).", "HSE06 relaxation and single point, in our DFT code (169 atoms): 33 s on one H100.", "single points in r²SCAN, HSE06, DD-PBE0, HISS, with the search for lower states, in our DFT code (168 atoms): 119 s on one H200.", "single points in HSE06, with the search for lower states, in our DFT code (168 atoms): 36 s on one H200."]}